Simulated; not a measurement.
{"formula": "BiPdSbO6", "space_group": "P-31c", "property": "Seebeck coefficient against doping and temperature", "of": {"carriers": "electrons"}, "method": {"name": "Boltzmann equation at a constant relaxation time, on r²SCAN's bands with spin–orbit coupling", "program": "The DFT code and BoltzTraP2 26.3.1", "known_error": "In our only tests with gaps over 1 eV in r²SCAN, on three oxides and TiCoSb, whose gaps reach 2.2 eV, it fell short of all 14 measured coefficients, typically by a third. Our checks add no k-points between the lines that a note describes, so a value can occasionally be off by several times what they show, above all where many bands cross near an edge, as in a supercell."}, "notes": ["Each mass is that of one parabolic band with as many electrons and the same conductivity or Seebeck coefficient. Those are of the electrons alone, and count the undoped crystal's own among them.", "The values without an axis are for grains of all orientations side by side.", "While one sign of carrier conducts, the coefficient depends on how the relaxation time changes with energy, and not on its length. The second set of values has scattering in proportion to the density of states, which in doped crystals missed measurements by more, nearly always falling short, and sometimes had the wrong sign.", "The highest power factor is sought among the dopings of 10¹⁷ to 10²¹ per cm³ that give the coefficient the carriers' own sign, and leave the Fermi level within 0.5 eV of the gap.", "Doping only moves the Fermi level in the static crystal's bands, which is crude at 10²¹ per cm³. Phonon drag and polarons are left out, and whether the crystal can be so doped or so heated isn't calculated.", "The remaining notes are on the crystal's structure and ground state.", "In our tests on compounds of Rh, Ir, Pd, Pt or Au with oxygen or a halogen, the gap in r²SCAN was typically 30 to 50% narrower than HSE06's, which may itself be too wide."], "caution": "Some of these results are doubtful; see the notes after them.", "structure": {"cell": {"a": 5.239, "c": 9.979}, "sites": [["Bi", "2b", 0, 0, 0], ["Pd", "2c", "1/3", "2/3", 0.25], ["Sb", "2d", "2/3", "1/3", 0.25], ["O", "12i", 0.0008, 0.3648, 0.6404]], "relaxed_in": "r²SCAN", "starting_structure": "a calculated one from the Alexandria database"}, "values": {"net_doping_per_cm3": [1e+18, 1e+19, 1e+20, 1e+21], "seebeck_coefficient_microvolt_per_K": {"300 K": [-709, -511, -312, -112], "600 K": [-753, -555, -356, -154], "900 K": [-735, -578, -379, -177]}, "seebeck_coefficient_with_scattering_by_density_of_states_microvolt_per_K": {"300 K": [-712, -514, -315, -118], "600 K": [-762, -563, -364, -164], "900 K": [-741, -583, -385, -182]}, "seebeck_coefficient_by_axis_microvolt_per_K": {"a": {"300 K": [-709, -510, -311, -112], "600 K": [-757, -559, -360, -160], "900 K": [-742, -584, -386, -185]}, "c": {"300 K": [-710, -511, -312, -112], "600 K": [-750, -551, -352, -148], "900 K": [-728, -571, -372, -169]}}, "conductivity_over_relaxation_time_1e18_per_ohm_m_s": {"300 K": [0.019, 0.19, 1.8, 17], "600 K": [0.016, 0.16, 1.6, 15], "900 K": [0.015, 0.14, 1.4, 13]}, "conductivity_over_relaxation_time_by_axis_1e18_per_ohm_m_s": {"a": {"300 K": [0.014, 0.14, 1.4, 13], "600 K": [0.012, 0.12, 1.2, 11], "900 K": [0.011, 0.11, 1.1, 10]}, "c": {"300 K": [0.028, 0.28, 2.8, 26], "600 K": [0.024, 0.24, 2.4, 22], "900 K": [0.021, 0.2, 2.0, 19]}}, "undoped_seebeck_coefficient_microvolt_per_K": {"600 K": -111, "900 K": -80}, "undoped_seebeck_coefficient_with_scattering_by_density_of_states_microvolt_per_K": {"600 K": -56, "900 K": -94}, "undoped_seebeck_coefficient_by_axis_microvolt_per_K": {"a": {"600 K": -153, "900 K": -84}, "c": {"600 K": -71, "900 K": -75}}, "undoped_conductivity_over_relaxation_time_1e18_per_ohm_m_s": {"600 K": 3.2e-05, "900 K": 0.0042}, "undoped_conductivity_over_relaxation_time_by_axis_1e18_per_ohm_m_s": {"a": {"600 K": 2.3e-05, "900 K": 0.0032}, "c": {"600 K": 4.8e-05, "900 K": 0.0061}}, "undoped_carriers_of_each_sign_per_cm3": {"600 K": 1100000000000000.0, "900 K": 1.6e+17}, "fermi_level_above_the_conduction_band_bottom_eV": {"300 K": [-0.16, -0.1, -0.04, 0.04], "600 K": [-0.36, -0.24, -0.12, 0.02], "900 K": [-0.57, -0.4, -0.21, -0.01]}, "conductivity_mass_in_electron_masses": {"300 K": [1.5, 1.5, 1.5, 1.7], "600 K": [1.8, 1.8, 1.8, 1.9], "900 K": [2.0, 2.0, 2.0, 2.2]}, "seebeck_mass_in_electron_masses": {"300 K": [5.3, 5.3, 5.2, 4.1], "600 K": [3.7, 3.7, 3.7, 3.2], "900 K": [3.0, 3.0, 2.9, 2.6]}, "highest_power_factor_over_relaxation_time_1e10_W_per_m_K2_s": {"300 K": 26, "600 K": 37, "900 K": 41}, "doping_at_that_power_factor_per_cm3": {"300 K": 4e+20, "600 K": 7e+20, "900 K": 9e+20}, "seebeck_coefficient_at_that_power_factor_microvolt_per_K": {"300 K": -182, "600 K": -188, "900 K": -191}, "gap_of_these_bands_eV": 1.42}, "ground_state": {"method": "r²SCAN", "program": "dft", "energy_above_hull_meV_per_atom": 0, "magnetic_order": "none"}, "notes_on_the_results": {"notes": ["The undoped crystal's own electrons and holes change the coefficient by 10 μV/K or more up to 10¹⁸ per cm³ at 900 K, and the second set's often at heavier doping and lower temperature too. Those values hang on the gap, and on giving electrons and holes the same relaxation time. r²SCAN usually makes a gap too narrow. HSE06 gives these bands a gap of 2.10 eV.", "The bands have a gap of 1.42 eV, against a gap of 1.51 eV without spin–orbit coupling.", "Within 0.3 eV of their bottom, the conduction bands have minima at M (one valley) and at a point near k = (0.33, 0.33, 0.47) (2 valleys, 0.28 eV higher). Here k is in the reciprocal axes of the conventional cell. Valleys with a barrier of under 15 meV between them count as one. Where two bands cross, the interpolation can make the crossing look like a valley.", "The sums count the calculated bands' states within 1.2 eV of the band edges, with BoltzTraP2's limit on the Fermi function's argument (fd._FD_XMAX) set to 60. For the second set, our script finds the mean squared velocity at each energy in bins of 0.005 meV, on up to eight randomly shifted k-meshes.", "BoltzTraP2 interpolated the bands from 280 k-points that symmetry leaves distinct, and misses further points near the edges by about 1 meV. The crystal's lattice planes lie up to 10.0 Å apart, so each k-point near a band edge was put on a line of 16 across the zone, at right angles to those planes. As a check, the sums were repeated with lines of half as many, and with a Fourier series that is smoother from one line to the next, each time with other random shifts. That changes the given tables of Seebeck coefficients and conductivities by 3% or less, with a coefficient's size taken as at least 86 μV/K and at most 500.", "The undoped values hang on the gap, and the coefficient above all on the assumption that electrons and holes have the same relaxation time. At 600 K they hold only for a perfect crystal, since a real one's defects can outnumber so few carriers. At 300 K so few carriers cross the gap that they aren't given."]}, "run_times": {"this_property": ["r²SCAN+SOC single point with band energies, 3 runs (18 atoms, 48 k-points): from 8 s (bands at 28 k-points) to 86 s (bands at 130 k-points) on 16 vCPUs, summing to 1.8 min.", "r²SCAN+SOC single point with band energies (18 atoms, 48 k-points, bands at 161 k-points): 49 s on 16 vCPUs (Intel Xeon).", "BoltzTraP2, band interpolation and Boltzmann transport, 3 runs (18 atoms, 11 bands): from 21 s to 22 s (both of those: 280 irreducible k-points) on 4 vCPUs (AMD EPYC), summing to 64 s.", "BoltzTraP2, band interpolation and search for valleys (18 atoms, 11 bands, 125 irreducible k-points): 2 s on 4 vCPUs (Intel Xeon).", "Together these used 46 vCPU-minutes."]}}